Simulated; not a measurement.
{"formula": "Ru2TaGe", "space_group": "I4/mmm", "property": "electric field gradients and quadrupole couplings", "method": {"name": "r²SCAN", "program": "dft", "known_error": "In our tests on 74 crystals, 83 quadrupole couplings of various elements lay typically 10% from the measured ones, and within 25% four times in five, though small ones can be far off."}, "notes": ["The gradients are for atoms at rest. Vzz is the tensor's principal value of largest size. A coupling is the size of eQVzz/h, for the isotope's tabulated quadrupole moment Q (Stone, IAEA, INDC(NDS)-0833, 2021).", "Spin–orbit coupling is left out, which can move the gradients at and beside Ta. In our tests it moved some heavy elements' by next to nothing, and Bi's in Bi₂Se₃ by over half."], "caution": "Some of these results are doubtful; see the notes after them.", "values": {"sites": {"Ru": {"Vzz_1e21_V_per_m2": 3.4, "asymmetry": 0.0, "isotope": "101Ru", "quadrupole_coupling_size_MHz": 37.8, "highest_NQR_line_MHz": 11.3}, "Ta": {"Vzz_1e21_V_per_m2": -6.02, "asymmetry": 0.0, "isotope": "181Ta", "quadrupole_coupling_size_MHz": 462, "highest_NQR_line_MHz": 98.9}, "Ge": {"Vzz_1e21_V_per_m2": 0.93, "asymmetry": 0.0, "Vzz_axis": "along c", "isotope": "73Ge", "quadrupole_coupling_size_MHz": 4.41, "highest_NQR_line_MHz": 0.735}}}, "structure": {"cell": {"a": 4.149, "c": 6.809}, "sites": [["Ru", "4d", 0, 0.5, 0.25], ["Ta", "2a", 0, 0, 0], ["Ge", "2b", 0, 0, 0.5]], "relaxed_in": "r²SCAN", "starting_structure": "a calculated one from the Open Quantum Materials Database"}, "ground_state": {"method": "r²SCAN", "program": "dft", "energy_above_hull_meV_per_atom": 33, "magnetic_order": "none"}, "notes_on_the_results": {"notes": ["By Löwdin's projections, Ge's p orbital along the axis of Vzz holds 0.98 electrons, and the two across it 0.98 each on average. These counts move charge from anions to cations, so they compare only between sites with like neighbours, and to about 0.03 electron. In our tests an imbalance of under 0.2 electron followed the gradient poorly.", "At Ru and Ta, a coarser mesh of k-points may change the gradient by up to a quarter, or by 0.04 × 10²¹ V/m² where it is small."]}, "run_times": {"this_property": ["r²SCAN single point with electric field gradients (4 atoms, 18,000 k-points): 16 s on 16 vCPUs (AMD EPYC).", "r²SCAN single point with electric field gradients (4 atoms, 6,400 k-points): 25 s on 4 vCPUs (AMD EPYC).", "r²SCAN single point (4 atoms, 3,888 k-points): 22 s on 4 vCPUs (AMD EPYC).", "Together these used 7.4 vCPU-minutes."]}}